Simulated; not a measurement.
{"formula": "GdVO3", "space_group": "Pc", "property": "altermagnetism and spin splitting", "method": {"name": "r²SCAN+U (U = 1 eV on V)", "program": "dft", "known_error": "Its classing of a given order agreed with a second analysis for all 137 antiferromagnets in our tests, so it is as sure as the calculated order and structure."}, "notes": ["The remaining notes are on the crystal's structure and ground state.", "In our tests on oxides, the gap in r²SCAN with a U missed measured ones by 0.5 eV on average, and was about as often too wide as too narrow.", "r²SCAN+U can choose the wrong magnetic order, or give one to a crystal that really has none.", "With a U, an order of the d orbitals can distort a crystal far more than it really does."], "caution": "The crystal's structure or ground state is in some doubt; see the notes after the results.", "structure": {"cell": {"a": 3.996, "b": 3.893, "c": 7.714, "beta": 90.51}, "sites": [["Gd", "2a", 0, 0.1117, 0], ["V", "2a", 0.4984, 0.4467, 0.2988], ["O", "2a", 0.4934, 0.4716, 0.0525], ["O", "2a", 0.4992, 0.0408, 0.815], ["O", "2a", 0.9974, 0.4175, 0.315]], "relaxed_in": "r²SCAN+U (U = 1 eV on V)", "starting_structure": "a calculated one from the Open Quantum Materials Database"}, "values": {"is_altermagnet": false, "largest_spin_moment_within_a_sphere_μB": 6.86}, "ground_state": {"method": "r²SCAN+U", "program": "dft", "energy_above_hull_meV_per_atom": 196, "magnetic_order": "antiferromagnetic"}, "notes_on_the_results": {"notes": ["In the calculated order, V spins are opposed in all of the V–V pairs at 3.89 Å and in all at 4.00 Å. In the calculated order, Gd spins are opposed in all of the Gd–Gd pairs at 3.89 Å and in none at 3.95 Å. The real crystal's pattern can be another.", "It isn't an altermagnet, since a translation takes one spin's atoms to the other's, which makes the two spins' bands the same at every k-point. None of the orders that were searched is one.", "The remaining notes are on the crystal's structure and ground state.", "The crystal's structure is within 0.1 Å of space group Pmc2_1.", "The crystal's relaxation began in space group P4mm with 5 atoms in the primitive cell, and didn't keep that symmetry.", "The crystal lies 196 meV per atom above another structure of this formula, one from the Materials Project in space group Pnma."]}}